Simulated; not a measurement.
{"formula": "Rb6H5I", "space_group": "C2/m", "property": "spin–orbit splittings at the band edges", "method": {"name": "r²SCAN with spin–orbit coupling", "program": "dft", "known_error": "In our tests on 11 semiconductors with no atom heavier than tellurium, r²SCAN's split-off energies were typically 5% under the measured ones (in Carrier and Wei, arXiv:cond-mat/0403409), while its gaps are usually too narrow, and its spin splittings have had only one test against measurement (Sakano et al., arXiv:1205.3005)."}, "notes": ["The bands, and so the gap, were made self-consistent with spin–orbit coupling, with no atom moved.", "The crystal has an inversion, which with time reversal keeps every level twofold, so no band's spins are split.", "Coordinates of k are in the reciprocal axes of the conventional cell.", "The remaining notes are on the crystal's structure and ground state.", "The gap in r²SCAN+rVV10 is typically 20 to 30% too narrow, by our tests."], "structure": {"cell": {"a": 7.733, "b": 13.308, "c": 7.654, "beta": 109.88}, "sites": [["Rb", "4i", 0.2303, 0, 0.7847], ["Rb", "8j", 0.2187, 0.1877, 0.2436], ["H", "2a", 0, 0, 0], ["H", "4g", 0, 0.3368, 0], ["H", "4h", 0, 0.1689, 0.5], ["I", "2d", 0, 0.5, 0.5]], "relaxed_in": "r²SCAN+rVV10", "starting_structure": "a calculated one from the Alexandria database"}, "values": {"r²SCAN_gap_without_the_coupling_eV": 3.89, "r²SCAN_gap_with_the_coupling_eV": 3.89, "valence_top_at": "Γ", "conduction_bottom_at": "zone-boundary point k = (0, 1, 0)", "valence_spin_splitting_meV": 0, "valence_spin_splitting_coefficient_α_eV_Å": 0, "conduction_spin_splitting_meV": 0, "conduction_spin_splitting_coefficient_α_eV_Å": 0}, "ground_state": {"method": "r²SCAN+rVV10", "program": "dft", "energy_above_hull_meV_per_atom": 44, "magnetic_order": "none"}, "notes_on_the_results": {"notes": ["Without the coupling, neither edge is a threefold level that lies clear of the other bands, so no split-off energy is given."]}, "run_times": {"this_property": ["r²SCAN single point, 2 runs (12 atoms): 9 s (3×3×3 k-mesh) and 26 s (5×5×5 k-mesh) on 4 vCPUs (Intel Xeon).", "r²SCAN single point with band energies (12 atoms, 3×3×3 k-mesh, bands at 73 k-points): 6 s on 16 vCPUs (AMD EPYC).", "r²SCAN single point with band energies (12 atoms, 3×3×3 k-mesh, bands at 18 k-points): 16 s on 4 vCPUs (Intel Xeon).", "r²SCAN+SOC single point with band energies (12 atoms, 3×3×3 k-mesh, with a search for the band edges over many further k-points): 10 s on 16 vCPUs (Intel Xeon).", "Together these used 7.7 vCPU-minutes."]}}